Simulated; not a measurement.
{"formula": "La4RhIr2", "space_group": "C2/m", "property": "relaxed structure and formation energy", "method": {"name": "r²SCAN", "program": "our DFT code", "known_error": "On alloys and other crystals with few anions or none in our tests, it missed measured formation enthalpies by 0.05 eV per atom and volumes by 1.5% on average. Its competing phases and elements may have used any of our builds. Put on one zero, their energies agreed within 0.13 meV per atom in nine of ten, but about one magnetic run in fifty ended in another state."}, "notes": ["A learned potential took the relaxation's first steps, and DFT finished it. No distortion of lower symmetry was looked for, except any that an order of spins or orbitals brings, so the crystal may be unstable against one.", "The values with spin–orbit coupling rest on a further run, with no atom moved. All the others leave it out. In our tests on six compounds, our DFT code and VASP differed by 0.01 eV per atom on average in the coupling's effect on the formation energy.", "The hull is built from a list of measured and predicted phases of these elements, in the same method. Most of those were relaxed by a learned potential and then loosely by DFT, which in a few left the potential's cell as it was.", "In our tests the cohesive energies of 22 transition metals missed by 0.4 eV per atom on average, and a compound carries its elements' errors in proportion.", "The states at the Fermi level are averaged over about 0.1 eV.", "A label such as La1 counts that element's sites, in the structure's order.", "The formation energy is relative to double hcp La, fcc Rh and fcc Ir.", "Our list of phases has no other structure of this formula, so none was compared."], "values": {"formation_energy_eV_per_atom": -0.752, "energy_above_hull_meV_per_atom": 11, "cohesive_energy_eV_per_atom": 5.81, "band_gap_eV": 0.0, "states_at_fermi_level_per_eV_per_atom": 0.58, "unenhanced_sommerfeld_coefficient_mJ_per_K2_per_mol_of_atoms": 1.37, "density_g_per_cm3": 8.64, "volume_Å3_per_atom": 28.63, "magnetic_order": "none", "formation_energy_with_spin_orbit_eV_per_atom": -0.725, "band_gap_with_spin_orbit_eV": 0.0, "states_at_fermi_level_with_spin_orbit_per_eV_per_atom": 0.59, "dimensions_of_bonding": 3, "is_polar": false, "nearest_neighbours_Å": {"La–Ir": 2.81, "La–Rh": 2.95}, "neighbours": {"La1": "3 Ir (1 at 2.81 and 2 at 2.92 Å), 1 Rh at 3.03 Å and 3 La (2 at 3.79 and 1 at 3.85 Å)", "La2": "3 Ir (2 at 2.90 and 1 at 2.96 Å), 2 Rh at 2.95 Å and 4 La (1 at 3.85 and 3 at 3.98 Å)", "Rh": "6 La (4 at 2.95 and 2 at 3.03 Å) and 2 Ir at 2.99 Å", "Ir": "6 La at 2.81 to 2.96 Å and 1 Rh at 2.99 Å"}, "lowest_mixture_of_other_formulas": [{"formula": "La5Ir3", "space_group": "P4/ncc", "share_of_atoms": 0.381, "formation_energy_eV_per_atom": -0.729, "structure_is_from": "the Materials Project"}, {"formula": "La4Ir3", "space_group": "I-43d", "share_of_atoms": 0.333, "formation_energy_eV_per_atom": -0.76, "structure_is_by_analogy": true}, {"formula": "LaRh", "space_group": "P6_3/mmc", "share_of_atoms": 0.286, "formation_energy_eV_per_atom": -0.812, "structure_is_from": "Alexandria"}], "energy_above_that_mixture_meV_per_atom": 11}, "structure": {"cell": {"a": 14.473, "b": 4.359, "c": 7.399, "beta": 120.85}, "sites": [["La", "4i", 0.1368, 0, 0.799], ["La", "4i", 0.3753, 0, 0.7059], ["Rh", "2a", 0, 0, 0], ["Ir", "4i", 0.2408, 0, 0.2404]], "relaxed_in": "r²SCAN", "before_relaxation": {"source": "a calculated one from the Alexandria database", "space_group": "C2/m", "cell": {"a": 14.497, "b": 4.373, "c": 7.407, "beta": 120.56}, "sites": [["La", "4i", 0.1361, 0, 0.7984], ["La", "4i", 0.3752, 0, 0.7042], ["Rh", "2a", 0, 0, 0], ["Ir", "4i", 0.2414, 0, 0.2414]]}}, "notes_on_the_results": {"notes": ["The relaxed crystal is itself among the listed phases, one from Alexandria.", "No lower state came from starting with parallel spins."]}, "run_times": {"relaxation_and_ground_state": ["The learned potential PET-MAD, first guess at the structure, which DFT may not use (7 atoms): 11 s on 4 vCPUs (AMD EPYC).", "Our DFT code, r²SCAN single point, 4 runs (7 atoms): from 13 s (200 k-points, light settings) to 27 s (200 k-points, spin-polarised, light settings) on 4 vCPUs (AMD EPYC), summing to 81 s.", "Our DFT code, r²SCAN single point (7 atoms, 480 k-points): 10 s on 16 vCPUs (AMD EPYC).", "Our DFT code, r²SCAN relaxation (7 atoms, 200 k-points, 6 steps): 14 s on 16 vCPUs (AMD EPYC).", "Our DFT code, r²SCAN single point with band energies (7 atoms, 240 k-points, bands at 335 k-points): 15 s on 16 vCPUs (AMD EPYC).", "Our DFT code, r²SCAN single point with density of states (7 atoms, 108 k-points, 864-point k-mesh for the density of states): 10 s on 16 vCPUs (AMD EPYC).", "Our DFT code, r²SCAN+SOC single point with density of states (7 atoms, 108 k-points, 864-point k-mesh for the density of states): 52 s on 16 vCPUs (AMD EPYC).", "Together these used 33 vCPU-minutes."]}}